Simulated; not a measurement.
{"formula": "MgInBr3", "space_group": "Pnma", "property": "lattice thermal conductivity", "of": {"temperature_K": 600}, "method": {"name": "the phonons' Boltzmann equation by relaxation times, with three-phonon and isotope scattering, and wave-like tunnelling between branches, on forces from r²SCAN+rVV10", "program": "The DFT code and phono3py 4.13, with our own scripts for the force constants", "known_error": "In our tests near 300 K, some in PBEsol, crystals that were too anharmonic for this method or had imaginary modes came out at 0.3 to 4 times the measured value."}, "notes": ["An element's sites are numbered in the order in which the structure lists them.", "Wavevectors q are in the reciprocal axes of the conventional cell.", "The remaining notes are on the crystal's structure and ground state.", "The gap of a halide in r²SCAN+rVV10 is typically 25 to 35% too narrow, by our tests."], "caution": "Some of these results are doubtful; see the notes after them.", "values": {"conductivity_W_per_m_K": null}, "structure": {"cell": {"a": 9.415, "b": 3.926, "c": 15.235}, "sites": [["Mg", "4c", 0.1612, 0.25, 0.0553], ["In", "4c", 0.4666, 0.25, 0.8248], ["Br", "4c", 0.0241, 0.25, 0.8982], ["Br", "4c", 0.1725, 0.25, 0.4977], ["Br", "4c", 0.2752, 0.25, 0.2108]], "relaxed_in": "r²SCAN+rVV10", "starting_structure": "a measured one from the Crystallography Open Database"}, "ground_state": {"method": "r²SCAN+rVV10", "program": "dft", "energy_above_hull_meV_per_atom": 4, "magnetic_order": "none"}, "notes_on_the_results": {"notes": ["The conductivity isn't settled, since the fitted force constants give imaginary phonons, among them one of 18i cm⁻¹ at q = (0, 1/2, 1/2) (in the Brillouin zone of Pnma), with 62% of its kinetic energy on Br (56% on Br3) and 37% on In, so the crystal may be unstable at 0 K in this method, though the error from the fit or the k-points can be as large in a soft mode.", "With the imaginary modes simply left out, phono3py gives 0.37 W/(m K) at 600 K, as a mean over directions, with principal values from 0.23 to 0.54. That is by relaxation times and tunnelling, and without four-phonon scattering. It may be far off, and counts as no value. In our test in DFT, five real crystals with modes of up to 110i cm⁻¹ came out at 0.3 to 1.9 times their measured conductivities.", "Its harmonic spectrum, by frozen waves, leaves it unsettled whether any mode is imaginary. The lowest came out at 6i cm⁻¹ at q = (0, 1/2, 1/2)."]}, "run_times": {"this_property": ["Drawing of randomly displaced supercells: 2 s on 4 vCPUs (AMD EPYC).", "r²SCAN+rVV10 single point, 74 runs: from 6 s (60 atoms, 2 k-points) to 26 s (100 atoms, 4 k-points) on 16 vCPUs (AMD EPYC), summing to 16 min.", "r²SCAN DFPT permittivity and Born charges with their ground state (20 atoms, 36 k-points, further k-points of its own for the field's response): 47 s on 16 vCPUs (AMD EPYC).", "phono3py, harmonic phonons, after a fit of force constants to given forces (20 atoms, 315 q-points): 64 s on 16 vCPUs (AMD EPYC).", "phono3py, phonon Boltzmann transport by relaxation times with three-phonon scattering, after a fit of force constants to given forces (20 atoms, 315 q-points): 2.2 min on 16 vCPUs (AMD EPYC).", "Together these used 5.2 vCPU-hours."]}}